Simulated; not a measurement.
{"material": "amorphous Fe₅₄Ni₁₈P₁₈B₁₀", "nominal_atomic_percent": {"B": 10.0, "Fe": 54.0, "Ni": 18.0, "P": 18.0}, "how_its_cells_were_made": "The learned potential PET-OMat-S 1.0 cooled 4 melts of about 100 atoms (starting temperature 2400 to 2600 K) at 66 to 72 K/ps, with its pressure corrected to DFT's, to 45% of their starting temperature, and then to 300 K in a few ps. VASP, in r²SCAN at one k-point, with collinear spin from a ferromagnetic start, then relaxed each glass's atoms and volume at 0 K. So fast a quench leaves more disorder than a real glass has, and the composition may really crystallise or unmix.", "cell": "Number 1 of 4. One cell's values scatter about the glass's.", "atoms_in_the_cell": {"B": 10, "Fe": 54, "Ni": 18, "P": 18}, "structure": {"method": "A learned potential's quench, relaxed in r²SCAN by VASP.", "cubic_cell_side_angstrom": 10.346, "positions_angstrom": {"B": [[3.75, 3.84, 3.7], [6.95, 1.58, 2.75], [3.52, 9.82, 6.41], [6.0, 4.61, 0.94], [4.28, 2.06, 4.16], [3.51, 3.45, 6.75], [1.6, 6.29, 4.64], [2.66, 0.08, 2.53], [8.04, 5.72, 8.52], [5.52, 9.51, 1.29]], "Fe": [[1.2, 5.4, 0.91], [0.15, 4.83, 5.14], [1.4, 1.68, 9.3], [7.26, 0.62, 0.95], [3.08, 2.17, 2.34], [2.59, 3.52, 0.28], [2.98, 7.95, 5.23], [9.36, 9.1, 1.71], [3.26, 0.22, 8.41], [3.14, 0.26, 4.47], [7.22, 8.41, 0.7], [0.45, 7.73, 5.48], [9.34, 4.84, 2.34], [7.01, 5.24, 6.61], [8.54, 7.82, 9.03], [7.55, 3.12, 1.22], [9.11, 4.06, 7.48], [8.98, 6.51, 6.85], [6.97, 9.63, 3.01], [6.27, 1.42, 4.75], [9.02, 0.93, 2.74], [0.22, 9.91, 8.97], [10.11, 6.06, 9.21], [5.27, 2.75, 0.44], [4.14, 8.65, 2.81], [0.38, 2.64, 1.23], [5.37, 0.24, 9.78], [1.34, 7.86, 1.09], [6.73, 4.18, 9.21], [1.7, 4.43, 3.13], [4.57, 8.48, 7.63], [9.32, 9.54, 6.78], [8.09, 10.23, 9.02], [8.95, 2.26, 9.43], [4.57, 5.3, 9.9], [4.99, 0.68, 2.64], [5.21, 9.4, 5.13], [1.28, 6.03, 6.94], [5.13, 3.61, 5.35], [0.23, 6.77, 3.1], [3.48, 9.9, 0.86], [5.94, 2.72, 7.34], [2.13, 8.6, 7.43], [2.6, 4.65, 8.43], [3.93, 4.63, 1.81], [7.16, 8.15, 6.74], [5.8, 0.13, 7.28], [4.07, 1.49, 6.27], [7.73, 5.82, 0.31], [1.33, 3.28, 6.94], [2.39, 2.76, 4.91], [1.49, 8.88, 3.2], [1.61, 0.72, 6.69], [3.06, 5.08, 5.46]], "Ni": [[5.64, 6.53, 1.76], [3.91, 2.63, 8.54], [9.18, 9.04, 4.16], [4.85, 8.04, 10.33], [4.8, 4.86, 7.49], [0.58, 3.88, 9.2], [2.53, 6.91, 9.33], [5.59, 3.12, 2.9], [7.97, 1.34, 6.91], [8.02, 3.07, 3.68], [5.25, 6.81, 5.9], [1.14, 0.09, 1.1], [7.86, 7.1, 2.83], [2.83, 6.59, 3.11], [9.72, 2.42, 5.51], [1.02, 1.12, 3.43], [6.24, 6.59, 8.58], [5.11, 5.45, 3.86]], "P": [[9.27, 4.2, 0.13], [6.81, 1.86, 9.24], [3.47, 6.6, 7.33], [7.55, 10.0, 5.37], [3.44, 1.51, 0.04], [10.04, 1.55, 7.58], [10.25, 3.04, 3.49], [8.91, 6.79, 4.69], [0.73, 9.92, 5.01], [7.56, 3.19, 5.77], [9.55, 0.67, 0.42], [3.4, 6.7, 1.02], [2.15, 9.05, 9.69], [0.12, 7.86, 7.8], [9.51, 6.96, 1.01], [6.4, 8.73, 8.88], [5.88, 7.53, 3.89], [7.03, 4.94, 2.69]]}}, "density": {"method": "The volume that VASP's r²SCAN gave after the learned potential's quench.", "known_error": "Against 31 measured amorphous metals it was 3% high on average, and its root-mean-square error in a change was 9%.", "g_per_cm3": 7.1}}